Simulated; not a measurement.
{"formula": "TiMoGa", "space_group": "I4/mmm", "property": "relaxed structure and formation energy", "method": {"name": "r²SCAN", "program": "dft", "known_error": "On alloys and other crystals with few anions or none in our tests, it missed measured formation enthalpies by 0.05 eV per atom and volumes by 1.5% on average. Its competing phases and elements may have used any of our builds. Put on one zero, their energies agreed within 0.13 meV per atom in nine of ten, but about one magnetic run in fifty ended in another state."}, "notes": ["A learned potential took the relaxation's first steps, and DFT finished it. No distortion of lower symmetry was looked for, except any that an order of spins or orbitals brings, so the crystal may be unstable against one.", "The hull is built from a list of measured and predicted phases of these elements, in the same method. Most of those were relaxed by a learned potential and then loosely by DFT, which in a few left the potential's cell as it was.", "In our tests the cohesive energies of 22 transition metals missed by 0.4 eV per atom on average, and a compound carries its elements' errors in proportion.", "The states at the Fermi level are averaged over about 0.1 eV.", "The formation energy is relative to ω-Ti (lower in r²SCAN than its usual form), bcc Mo and α-Ga."], "structure": {"cell": {"a": 3.699, "c": 14.096}, "sites": [["Ti", "4e", 0, 0, 0.1716], ["Mo", "4c", 0, 0.5, 0], ["Ga", "4e", 0, 0, 0.3582]], "relaxed_in": "r²SCAN", "before_relaxation": {"source": "a calculated one from the Alexandria database", "space_group": "I4/mmm", "cell": {"a": 3.726, "c": 14.143}, "sites": [["Ti", "4e", 0, 0, 0.1709], ["Mo", "4c", 0, 0.5, 0], ["Ga", "4e", 0, 0, 0.3576]]}}, "values": {"formation_energy_eV_per_atom": -0.32, "energy_above_hull_meV_per_atom": 79, "cohesive_energy_eV_per_atom": 4.7, "band_gap_eV": 0.0, "states_at_fermi_level_per_eV_per_atom": 0.52, "unenhanced_sommerfeld_coefficient_mJ_per_K2_per_mol_of_atoms": 1.22, "density_g_per_cm3": 7.35, "volume_Å3_per_atom": 16.07, "magnetic_order": "none", "dimensions_of_bonding": 3, "is_polar": false, "nearest_neighbours_Å": {"Mo–Mo": 2.62, "Ti–Ga": 2.63}, "neighbours": {"Ti": "5 Ga (1 at 2.63 and 4 at 2.65 Å), 4 Mo at 3.05 Å and 4 Ti at 3.42 Å", "Mo": "4 Mo at 2.62 Å, 4 Ga at 2.72 Å and 4 Ti at 3.05 Å [distorted cuboctahedron]", "Ga": "5 Ti (1 at 2.63 and 4 at 2.65 Å) and 4 Mo at 2.72 Å"}, "shortest_distances_of_other_pairs_Å": {"Ga–Ga": 3.7}, "lowest_mixture_of_other_formulas": [{"formula": "Ti3MoGa2", "space_group": "Cmmm", "share_of_atoms": 0.533, "formation_energy_eV_per_atom": -0.488, "structure_is_from": "Alexandria"}, {"formula": "Mo3Ga", "space_group": "Pm-3n", "share_of_atoms": 0.267, "formation_energy_eV_per_atom": -0.187, "structure_is_from": "the Materials Project"}, {"formula": "Ti3Mo2Ga4", "space_group": "P6_3/mcm", "share_of_atoms": 0.2, "formation_energy_eV_per_atom": -0.443, "structure_is_from": "our own calculations"}], "energy_above_that_mixture_meV_per_atom": 79}, "notes_on_the_results": {"notes": ["Another structure of this formula, one from our own calculations in space group P6_3/mmc, lies 66 meV per atom below the crystal. That structure has a formation energy of −0.386 eV per atom and 15.2 Å³ per atom, and is listed with 6 atoms in its primitive cell. On its own mesh of k-points, that structure's gap is zero in r²SCAN.", "No lower state came from starting with parallel or opposed spins."]}, "run_times": {"relaxation_and_ground_state": ["The learned potential PET-MAD, first guess at the structure, which DFT may not use (6 atoms): 9 s on 4 vCPUs (AMD EPYC).", "r²SCAN single point, 12 runs: from 3 s (6 atoms, 392 k-points, light settings) to 15 s (12 atoms, 200 k-points, spin-polarised, light settings) on 4 vCPUs (AMD EPYC), summing to 83 s.", "r²SCAN relaxation (6 atoms, 400 k-points, 6 steps): 10 s on 4 vCPUs (AMD EPYC).", "r²SCAN single point with band energies (6 atoms, 512 k-points, bands at 223 k-points): 16 s on 4 vCPUs (AMD EPYC).", "Together these used 7.9 vCPU-minutes."]}}